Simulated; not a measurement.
{"series": "Core levels after adsorption of SiH(NMe2)3 on β-Si₃N₄(0001)", "what_changes": "how the surface is ended", "about": "These values are gathered from the members' own records, and the series may have further members that aren't given here. A pair of members is compared in the methods that have both. The methods disagree on it if two put it in opposite orders, each by more than any stated margin, and it's otherwise too close to tell if one is within that margin. Signs are counted likewise. A percentage is null where the mean size is within the margin. Agreement between methods doesn't show that they're right.", "quantities": [{"quantity": "Si 2p3/2 binding energy from the clean face's vacuum level, in eV", "methods_and_checks": ["Plane-wave PAW DFT in VASP 6.6.1, as the difference of total energies with and without a core hole, corrected on a surface for the hole's periodic images. Each functional takes the same structure, which r²SCAN+rVV10 in our DFT code relaxed, mostly from a learned potential's proposal. Each element's binding energies are tied to one measured line, so the functionals' agreement on their size shows little, and it's their changes between members that test them. The runs have a frozen core, and on our test molecules r²SCAN's 2p shifts of Al, Si, P and S were on average 6 to 7% larger than all-electron PySCF's, by up to 0.6 eV, and some metals' were off by as large a share or more. A small shift whose initial- and final-state parts nearly cancel can be off by a larger one. A member with unlike atoms of an element gives the sort that its note names. Unless the quantity names an element, that atom can be of another element from one member to the next, as the one that binds comes first. Outside metals each face has its own zero, its vacuum level, so a change of binding energy between faces includes that of their potentials, and spectra wouldn't show it as it stands. Members can differ in their site and coverage, and their own records have the known errors."], "members": [{"member": "bare β-Si₃N₄(0001)", "note": "2p3/2 of Si in SiH(NMe2)3, bonded to H and 3 N, and to N of the surface; its sort is unchecked against measurements", "r²SCAN": 107.37, "HSE06": 107.45, "PBEsol": 107.23}, {"member": "β-Si₃N₄(0001) with 6.0 NH₂ and 6.0 NH per nm²", "note": "2p3/2 of Si in SiH(NMe2)3 (which has no bond to the surface), bonded to H and 3 N; its sort is unchecked against measurements", "r²SCAN": 105.73, "HSE06": 105.76, "PBEsol": 105.63}], "agreement": {"margin": 0.1, "all methods": {"on_each_member's_sign": {"agree": 2, "disagree": 0}, "on_each_pair's_order": {"agree": 1, "disagree": 0}}, "HSE06 against r²SCAN": {"on_each_member's_sign": {"agree": 2, "disagree": 0}, "on_each_pair's_order": {"agree": 1, "disagree": 0}, "mean_difference": 0.055, "mean_absolute_difference_as_percent_of_the_mean_size": 0.1, "mean_absolute_difference_in_changes_between_members_as_percent_of_their_mean_size": 3.0}, "PBEsol against r²SCAN": {"on_each_member's_sign": {"agree": 2, "disagree": 0}, "on_each_pair's_order": {"agree": 1, "disagree": 0}, "mean_difference": -0.12, "mean_absolute_difference_as_percent_of_the_mean_size": 0.1, "mean_absolute_difference_in_changes_between_members_as_percent_of_their_mean_size": 2.4}}}, {"quantity": "shift from free SiH(NMe2)3's Si bonded to H and 3 N, in eV", "methods_and_checks": ["Plane-wave PAW DFT in VASP 6.6.1, as the difference of total energies with and without a core hole, corrected on a surface for the hole's periodic images. Each functional takes the same structure, which r²SCAN+rVV10 in our DFT code relaxed, mostly from a learned potential's proposal. Each element's binding energies are tied to one measured line, so the functionals' agreement on their size shows little, and it's their changes between members that test them. The runs have a frozen core, and on our test molecules r²SCAN's 2p shifts of Al, Si, P and S were on average 6 to 7% larger than all-electron PySCF's, by up to 0.6 eV, and some metals' were off by as large a share or more. A small shift whose initial- and final-state parts nearly cancel can be off by a larger one. A member with unlike atoms of an element gives the sort that its note names. Unless the quantity names an element, that atom can be of another element from one member to the next, as the one that binds comes first. Outside metals each face has its own zero, its vacuum level, so a change of binding energy between faces includes that of their potentials, and spectra wouldn't show it as it stands. Members can differ in their site and coverage, and their own records have the known errors."], "members": [{"member": "bare β-Si₃N₄(0001)", "note": "2p3/2 of Si in SiH(NMe2)3, bonded to H and 3 N, and to N of the surface; counted from free SiH(NMe2)3's Si bonded to H and 3 N; its sort is unchecked against measurements", "r²SCAN": 1.21, "HSE06": 1.24, "PBEsol": 1.14}, {"member": "β-Si₃N₄(0001) with 6.0 NH₂ and 6.0 NH per nm²", "note": "2p3/2 of Si in SiH(NMe2)3 (which has no bond to the surface), bonded to H and 3 N; counted from free SiH(NMe2)3's Si bonded to H and 3 N; its sort is unchecked against measurements", "r²SCAN": -0.43, "HSE06": -0.44, "PBEsol": -0.46}], "agreement": {"margin": 0.1, "all methods": {"on_each_member's_sign": {"agree": 2, "disagree": 0}, "on_each_pair's_order": {"agree": 1, "disagree": 0}}, "HSE06 against r²SCAN": {"on_each_member's_sign": {"agree": 2, "disagree": 0}, "on_each_pair's_order": {"agree": 1, "disagree": 0}, "mean_difference": 0.01, "mean_absolute_difference_as_percent_of_the_mean_size": 2.4, "mean_absolute_difference_in_changes_between_members_as_percent_of_their_mean_size": 2.4}, "PBEsol against r²SCAN": {"on_each_member's_sign": {"agree": 2, "disagree": 0}, "on_each_pair's_order": {"agree": 1, "disagree": 0}, "mean_difference": -0.05, "mean_absolute_difference_as_percent_of_the_mean_size": 6.1, "mean_absolute_difference_in_changes_between_members_as_percent_of_their_mean_size": 2.4}}}, {"quantity": "N 1s binding energy from the clean face's vacuum level, in eV", "methods_and_checks": ["Plane-wave PAW DFT in VASP 6.6.1, as the difference of total energies with and without a core hole, corrected on a surface for the hole's periodic images. Each functional takes the same structure, which r²SCAN+rVV10 in our DFT code relaxed, mostly from a learned potential's proposal. Each element's binding energies are tied to one measured line, so the functionals' agreement on their size shows little, and it's their changes between members that test them. The runs have a frozen core, and on our test molecules r²SCAN's 2p shifts of Al, Si, P and S were on average 6 to 7% larger than all-electron PySCF's, by up to 0.6 eV, and some metals' were off by as large a share or more. A small shift whose initial- and final-state parts nearly cancel can be off by a larger one. A member with unlike atoms of an element gives the sort that its note names. Unless the quantity names an element, that atom can be of another element from one member to the next, as the one that binds comes first. Outside metals each face has its own zero, its vacuum level, so a change of binding energy between faces includes that of their potentials, and spectra wouldn't show it as it stands. Members can differ in their site and coverage, and their own records have the known errors."], "members": [{"member": "bare β-Si₃N₄(0001)", "note": "1s of N in SiH(NMe2)3, bonded to 2 C and Si, and to Si of the surface; its sort is unchecked against measurements", "r²SCAN": 405.74, "HSE06": 405.81, "PBEsol": 405.83}, {"member": "β-Si₃N₄(0001) with 6.0 NH₂ and 6.0 NH per nm²", "note": "1s of N in SiH(NMe2)3 (which has no bond to the surface), bonded to 2 C and Si; its sort is unchecked against measurements", "r²SCAN": 403.19, "HSE06": 403.21, "PBEsol": 403.31}], "agreement": {"margin": 0.1, "all methods": {"on_each_member's_sign": {"agree": 2, "disagree": 0}, "on_each_pair's_order": {"agree": 1, "disagree": 0}}, "HSE06 against r²SCAN": {"on_each_member's_sign": {"agree": 2, "disagree": 0}, "on_each_pair's_order": {"agree": 1, "disagree": 0}, "mean_difference": 0.045, "mean_absolute_difference_as_percent_of_the_mean_size": 0.0, "mean_absolute_difference_in_changes_between_members_as_percent_of_their_mean_size": 2.0}, "PBEsol against r²SCAN": {"on_each_member's_sign": {"agree": 2, "disagree": 0}, "on_each_pair's_order": {"agree": 1, "disagree": 0}, "mean_difference": 0.105, "mean_absolute_difference_as_percent_of_the_mean_size": 0.0, "mean_absolute_difference_in_changes_between_members_as_percent_of_their_mean_size": 1.2}}}, {"quantity": "shift from free SiH(NMe2)3's N bonded to 2 C and Si, in eV", "methods_and_checks": ["Plane-wave PAW DFT in VASP 6.6.1, as the difference of total energies with and without a core hole, corrected on a surface for the hole's periodic images. Each functional takes the same structure, which r²SCAN+rVV10 in our DFT code relaxed, mostly from a learned potential's proposal. Each element's binding energies are tied to one measured line, so the functionals' agreement on their size shows little, and it's their changes between members that test them. The runs have a frozen core, and on our test molecules r²SCAN's 2p shifts of Al, Si, P and S were on average 6 to 7% larger than all-electron PySCF's, by up to 0.6 eV, and some metals' were off by as large a share or more. A small shift whose initial- and final-state parts nearly cancel can be off by a larger one. A member with unlike atoms of an element gives the sort that its note names. Unless the quantity names an element, that atom can be of another element from one member to the next, as the one that binds comes first. Outside metals each face has its own zero, its vacuum level, so a change of binding energy between faces includes that of their potentials, and spectra wouldn't show it as it stands. Members can differ in their site and coverage, and their own records have the known errors."], "members": [{"member": "bare β-Si₃N₄(0001)", "note": "1s of N in SiH(NMe2)3, bonded to 2 C and Si, and to Si of the surface; counted from free SiH(NMe2)3's N bonded to 2 C and Si; its sort is unchecked against measurements", "r²SCAN": 1.99, "HSE06": 2.01, "PBEsol": 1.91}, {"member": "β-Si₃N₄(0001) with 6.0 NH₂ and 6.0 NH per nm²", "note": "1s of N in SiH(NMe2)3 (which has no bond to the surface), bonded to 2 C and Si; counted from free SiH(NMe2)3's N bonded to 2 C and Si; its sort is unchecked against measurements", "r²SCAN": -0.56, "HSE06": -0.58, "PBEsol": -0.6}], "agreement": {"margin": 0.1, "all methods": {"on_each_member's_sign": {"agree": 2, "disagree": 0}, "on_each_pair's_order": {"agree": 1, "disagree": 0}}, "HSE06 against r²SCAN": {"on_each_member's_sign": {"agree": 2, "disagree": 0}, "on_each_pair's_order": {"agree": 1, "disagree": 0}, "mean_difference": 0.0, "mean_absolute_difference_as_percent_of_the_mean_size": 1.6, "mean_absolute_difference_in_changes_between_members_as_percent_of_their_mean_size": 1.6}, "PBEsol against r²SCAN": {"on_each_member's_sign": {"agree": 2, "disagree": 0}, "on_each_pair's_order": {"agree": 1, "disagree": 0}, "mean_difference": -0.06, "mean_absolute_difference_as_percent_of_the_mean_size": 4.7, "mean_absolute_difference_in_changes_between_members_as_percent_of_their_mean_size": 1.6}}}, {"quantity": "C 1s binding energy from the clean face's vacuum level, in eV", "methods_and_checks": ["Plane-wave PAW DFT in VASP 6.6.1, as the difference of total energies with and without a core hole, corrected on a surface for the hole's periodic images. Each functional takes the same structure, which r²SCAN+rVV10 in our DFT code relaxed, mostly from a learned potential's proposal. Each element's binding energies are tied to one measured line, so the functionals' agreement on their size shows little, and it's their changes between members that test them. The runs have a frozen core, and on our test molecules r²SCAN's 2p shifts of Al, Si, P and S were on average 6 to 7% larger than all-electron PySCF's, by up to 0.6 eV, and some metals' were off by as large a share or more. A small shift whose initial- and final-state parts nearly cancel can be off by a larger one. A member with unlike atoms of an element gives the sort that its note names. Unless the quantity names an element, that atom can be of another element from one member to the next, as the one that binds comes first. Outside metals each face has its own zero, its vacuum level, so a change of binding energy between faces includes that of their potentials, and spectra wouldn't show it as it stands. Members can differ in their site and coverage, and their own records have the known errors."], "members": [{"member": "bare β-Si₃N₄(0001)", "note": "1s of C in SiH(NMe2)3, bonded to 3 H and N; the mean of 4 at 291.45 and 2 at 291.71 in r²SCAN; its sort is unchecked against measurements", "r²SCAN": 291.53, "HSE06": 291.55, "PBEsol": 291.46}, {"member": "β-Si₃N₄(0001) with 6.0 NH₂ and 6.0 NH per nm²", "note": "1s of C in SiH(NMe2)3 (which has no bond to the surface), bonded to 3 H and N; its sort is unchecked against measurements", "r²SCAN": 290.12, "HSE06": 290.14, "PBEsol": 290.05}], "agreement": {"margin": 0.1, "all methods": {"on_each_member's_sign": {"agree": 2, "disagree": 0}, "on_each_pair's_order": {"agree": 1, "disagree": 0}}, "HSE06 against r²SCAN": {"on_each_member's_sign": {"agree": 2, "disagree": 0}, "on_each_pair's_order": {"agree": 1, "disagree": 0}, "mean_difference": 0.02, "mean_absolute_difference_as_percent_of_the_mean_size": 0.0, "mean_absolute_difference_in_changes_between_members_as_percent_of_their_mean_size": 0.0}, "PBEsol against r²SCAN": {"on_each_member's_sign": {"agree": 2, "disagree": 0}, "on_each_pair's_order": {"agree": 1, "disagree": 0}, "mean_difference": -0.07, "mean_absolute_difference_as_percent_of_the_mean_size": 0.0, "mean_absolute_difference_in_changes_between_members_as_percent_of_their_mean_size": 0.0}}}, {"quantity": "shift from free SiH(NMe2)3's C bonded to 3 H and N, in eV", "methods_and_checks": ["Plane-wave PAW DFT in VASP 6.6.1, as the difference of total energies with and without a core hole, corrected on a surface for the hole's periodic images. Each functional takes the same structure, which r²SCAN+rVV10 in our DFT code relaxed, mostly from a learned potential's proposal. Each element's binding energies are tied to one measured line, so the functionals' agreement on their size shows little, and it's their changes between members that test them. The runs have a frozen core, and on our test molecules r²SCAN's 2p shifts of Al, Si, P and S were on average 6 to 7% larger than all-electron PySCF's, by up to 0.6 eV, and some metals' were off by as large a share or more. A small shift whose initial- and final-state parts nearly cancel can be off by a larger one. A member with unlike atoms of an element gives the sort that its note names. Unless the quantity names an element, that atom can be of another element from one member to the next, as the one that binds comes first. Outside metals each face has its own zero, its vacuum level, so a change of binding energy between faces includes that of their potentials, and spectra wouldn't show it as it stands. Members can differ in their site and coverage, and their own records have the known errors."], "members": [{"member": "bare β-Si₃N₄(0001)", "note": "1s of C in SiH(NMe2)3, bonded to 3 H and N; the mean of 4 at 0.32 and 2 at 0.56 in r²SCAN; counted from free SiH(NMe2)3's C bonded to 3 H and N; its sort is unchecked against measurements", "r²SCAN": 0.4, "HSE06": 0.41, "PBEsol": 0.35}, {"member": "β-Si₃N₄(0001) with 6.0 NH₂ and 6.0 NH per nm²", "note": "1s of C in SiH(NMe2)3 (which has no bond to the surface), bonded to 3 H and N; counted from free SiH(NMe2)3's C bonded to 3 H and N; its sort is unchecked against measurements", "r²SCAN": -1.01, "HSE06": -1.0, "PBEsol": -1.06}], "agreement": {"margin": 0.1, "all methods": {"on_each_member's_sign": {"agree": 2, "disagree": 0}, "on_each_pair's_order": {"agree": 1, "disagree": 0}}, "HSE06 against r²SCAN": {"on_each_member's_sign": {"agree": 2, "disagree": 0}, "on_each_pair's_order": {"agree": 1, "disagree": 0}, "mean_difference": 0.01, "mean_absolute_difference_as_percent_of_the_mean_size": 1.4, "mean_absolute_difference_in_changes_between_members_as_percent_of_their_mean_size": 0.0}, "PBEsol against r²SCAN": {"on_each_member's_sign": {"agree": 2, "disagree": 0}, "on_each_pair's_order": {"agree": 1, "disagree": 0}, "mean_difference": -0.05, "mean_absolute_difference_as_percent_of_the_mean_size": 7.1, "mean_absolute_difference_in_changes_between_members_as_percent_of_their_mean_size": 0.0}}}]}